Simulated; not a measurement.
{"formula": "AgPdAsO6", "space_group": "P-31c", "property": "electronic permittivity and Born charges", "method": {"name": "HSE06 perturbation theory, with the ions held, on the structure from r²SCAN, in its magnetic order", "program": "dft", "known_error": "In our tests of HSE06 on 15 magnetic insulators, beside four in which it gave no value or didn't finish, the electronic permittivity was typically 6% from the measured one, and no crystal's mean error was much over 10%, except in two compounds of Eu, whose values were 20 and 51% too high, but no tested crystal had a moment on a 4d or 5d metal."}, "notes": ["The indices and the reflectance, at normal incidence, hold well below the gap and above the vibrations, and the polarisability is by Clausius and Mossotti's relation. A single permittivity is a mean over directions, and the single index and the reflectance follow from the mean electronic permittivity. The principal indices are listed lowest first, and the birefringence is their spread.", "Tensors have x along a and y in the plane of a and b, and a Born tensor is that of the atom at its site's listed position, with a row for each direction of the field.", "The structure's stability wasn't tested in HSE06.", "The remaining notes are on the crystal's structure and ground state.", "r²SCAN can choose the wrong magnetic order, or give one to a crystal that really has none."], "caution": "Some of these results are doubtful; see the notes after them.", "structure": {"cell": {"a": 5.002, "c": 9.12}, "sites": [["Ag", "2b", 0, 0, 0], ["Pd", "2c", "1/3", "2/3", 0.25], ["As", "2d", "2/3", "1/3", 0.25], ["O", "12i", 0.0197, 0.3772, 0.6353]], "relaxed_in": "r²SCAN", "starting_structure": "a calculated one from the Alexandria database"}, "values": {"electronic_permittivity": 18.4, "refractive_index": 4.29, "principal_refractive_indices": [3.977, 3.977, 4.868], "birefringence": 0.891, "reflectance_below_the_gap": 0.387, "electronic_polarisability_Å3_per_formula_unit": 20.1, "electronic_permittivity_tensor": [[15.8, 0, 0], [0, 15.8, 0], [0, 0, 23.7]], "born_charges_e": [{"site": "Ag", "mean": 4.81, "tensor": [[3.21, 1.16, 0], [-1.16, 3.21, 0], [0, 0, 8.0]]}, {"site": "Pd", "mean": 3.79, "tensor": [[2.73, 0, 0], [0, 2.73, 0], [0, 0, 5.91]]}, {"site": "As", "mean": 7.21, "tensor": [[5.75, 0, 0], [0, 5.75, 0], [0, 0, 10.14]]}, {"site": "O", "mean": -2.63, "tensor": [[-2.11, 0.28, 1.83], [-0.98, -1.78, -1.23], [0.8, -1.5, -4.01]]}]}, "ground_state": {"method": "r²SCAN", "program": "dft", "energy_above_hull_meV_per_atom": 92, "magnetic_order": "antiferromagnetic", "kind_of_order_is_decided_in_this_method": false}, "notes_on_the_results": {"notes": ["Where the gap without exact exchange is narrow or closed, as it is here, HSE06's electronic permittivity can be far off.", "The remaining notes are on the crystal's structure and ground state.", "The magnetic order is undecided, since the states that were compared may fill their orbitals differently.", "Without a U, the gap in r²SCAN of a compound with moments on an open d shell can be several times too narrow."]}, "run_times": {"this_property": ["HSE06 single point (18 atoms, 48 k-points, spin-polarised): 52 s on 16 vCPUs (Intel Xeon).", "HSE06 DFPT permittivity and Born charges with their ground state (18 atoms, 48 k-points, further k-points of its own for the field's response, spin-polarised): 9.1 min on 32 vCPUs (Intel Xeon).", "Together these used 5.1 vCPU-hours."]}}